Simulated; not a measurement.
{"formula": "Ba2MgF6", "space_group": "I4/mmm", "property": "large polarons", "method": {"name": "r²SCAN, by Fröhlich's model and Feynman's solution of it, from the band masses, the Born charges and the vibrations at Γ", "program": "dft", "known_error": "In our tests on six simple semiconductors and halides, the electrons' coupling lay within 20% of the value that follows from measurements in five (listed by Devreese, arXiv:cond-mat/0004497) and was half of it in CuCl (whose measured phonon we took from memory), and holes, edges of d or f bands and compounds of Pb, Bi or Po weren't tested."}, "notes": ["Masses are in electron masses, at the polar phonons' energy from each band edge, and α is the Fröhlich coupling. The model leaves out short-range forces, which can trap a carrier whatever its α.", "Here k is in the reciprocal vectors of the cell that is given.", "The remaining notes are on the crystal's structure and ground state.", "The gap of a halide in r²SCAN is typically 25 to 35% too narrow, by our tests."], "structure": {"cell": {"a": 4.034, "c": 16.385}, "sites": [["Ba", "4e", 0, 0, 0.3495], ["Mg", "2a", 0, 0, 0], ["F", "4c", 0, 0.5, 0], ["F", "4d", 0, 0.5, 0.25], ["F", "4e", 0, 0, 0.1174]], "relaxed_in": "r²SCAN", "starting_structure": "a calculated one, made by putting other elements into a structure from the Materials Project or the Crystallography Open Database and relaxing it with the learned potential PET-OMat"}, "values": {"electron_frohlich_coupling": 5.34, "electron_polaron_binding_meV": 225, "electron_polaron_mass_m_e": 3.3, "hole_frohlich_coupling": null, "hole_polaron_binding_meV": null, "hole_polaron_mass_m_e": null, "mean_longitudinal_polar_phonon_meV": 39}, "ground_state": {"method": "r²SCAN", "program": "dft", "energy_above_hull_meV_per_atom": 7, "magnetic_order": "none"}, "notes_on_the_results": {"notes": ["ε∞ is 2.40 and ε₀ is 12.5, and 1/ε∞ − 1/ε₀, as a mean over directions, is 0.336. The longitudinal polar modes that screen most lie between 16 and 69 meV. One mean stands for them only roughly.", "Electrons, at the zone-boundary point k = (0, 0, 1): the conductivity mass is 0.66, and α uses ⟨√m⟩² = 0.67. Summed over the polar modes, α is 5.34, and with a mean phonon of 39 meV the length √(ħ/2mω) is 12.1 Å. The polaron is bound by 225 meV, and its mass is 3.3.", "Holes, at Γ: the conductivity mass is 3.3, and α uses ⟨√m⟩² = 8.5, over 2 bands. Summed over the polar modes, α is 18.99, and with a mean phonon of 39 meV the length √(ħ/2mω) is 3.4 Å. The polaron is bound by 1590 meV, and its mass is 15000. With the band's anisotropy, the coupling is taken to add to the polaron's mass as α = 22.44 would in a round band. The bands' mixing, which is left out, would make the polaron heavier. By direction and band, the masses run from about 1.0 to 210 or more, so one mass stands for them only roughly. The polaron's binding and mass are unsure, since so strongly coupled a carrier may well trap itself and hop, which a large polaron's model doesn't describe. None of these numbers for the holes counts as a value, since in some directions their band turns back short of the energy at which its mass is fitted, which can make the conductivity mass several times too light, and since in r²SCAN another valley at a point near k = (0.13, 0.13, 0), or a flat stretch of the band, lies within 0.05 eV of their edge, and the model leaves that out."]}, "run_times": {"this_property": ["r²SCAN DFPT Γ-point phonons, permittivity and Born charges with their ground state (9 atoms, 64 k-points, further k-points of its own for the field's response): 33 s on 4 vCPUs (AMD EPYC).", "r²SCAN single point with band energies, 4 runs (9 atoms, 64 k-points): from 7 s (bands at 10 k-points) to 12 s (bands at 49 k-points) on 4 vCPUs (AMD EPYC), summing to 37 s.", "Together these used 4.7 vCPU-minutes."]}}